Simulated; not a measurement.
{"formula": "CoGa3", "space_group": "P4_2/mnm", "property": "relaxed structure and ground state", "method": {"name": "r²SCAN", "program": "dft", "in_general": "The crystal is relaxed with density functional theory in a plane-wave PAW code, using r²SCAN, a meta-GGA functional, with spin. DFT starts from a learned potential's guess (PET-MAD or PET-OMat) where that lies near the starting structure, and from the starting structure too where the guess goes far. A few collinear magnetic orders are tried wherever a moment survives, and the relaxation keeps the starting symmetry unless such an order lowers it. All this is at 0 K, for perfectly ordered crystals, without zero-point energy, spin–orbit coupling, a Hubbard U or long-range dispersion forces.", "caveats": ["r²SCAN puts the magnetic metals Cr, Fe and Co too low in energy beside many of their compounds, so one that has been made can seem unstable, most of all where that element is among its competing phases. In our tests, the formation energies of CoSb, Co₂P, Zr₂Co, HfCo₂, FeGe, FeSi and Cr₃Si lay about 0.1 to 0.2 eV per atom above measured ones, but those of Pt's alloys with Cr or Fe (CrPt₃, FePt, FePt₃ and Fe₃Pt) lay about as far below."]}, "notes": ["r²SCAN puts the magnetic metals Cr, Fe and Co too low in energy beside many of their compounds, so one that has been made can seem unstable, most of all where that element is among its competing phases. In our tests, the formation energies of CoSb, Co₂P, Zr₂Co, HfCo₂, FeGe, FeSi and Cr₃Si lay about 0.1 to 0.2 eV per atom above measured ones, but those of Pt's alloys with Cr or Fe (CrPt₃, FePt, FePt₃ and Fe₃Pt) lay about as far below."], "values": {"volume_Å3_per_atom": 15.28, "density_g_per_cm3": 7.28, "formation_energy_eV_per_atom": -0.187, "cohesive_energy_eV_per_atom": 3.5, "band_gap_eV": 0.0, "magnetic_order": "none"}, "structure": {"cell": {"a": 6.179, "c": 6.404}, "sites": [["Co", "4f", 0.1561, 0.1561, 0], ["Ga", "4c", 0, 0.5, 0], ["Ga", "8j", 0.3481, 0.3481, 0.2578]], "relaxed_in": "r²SCAN", "starting_structure": "a measured one from the Crystallography Open Database", "before_relaxation": {"space_group": "P4_2/mnm", "cell": {"a": 6.23, "c": 6.431}, "sites": [["Co", "4f", 0.1538, 0.1538, 0], ["Ga", "4c", 0, 0.5, 0], ["Ga", "8j", 0.348, 0.348, 0.2546]]}}, "measured": ["Measured at an unlisted temperature: a = 6.230 Å and c = 6.431 Å (Journal of Solid State Chemistry 164, 100, 2002; COD 1536084). The relaxed volume is 2.0% smaller. In the measured cell, the relaxed fractional coordinates put every atom within 0.03 Å of its measured place."], "notes_on_the_results": {"notes": ["Relaxed CoGa₃: space group P4_2/mnm, 16 atoms in the primitive cell, 15.28 Å³ per atom, 7.28 g/cm³", "Neighbours: Co has 8 Ga (2 at 2.33, 2 at 2.35 and 4 at 2.46 Å) and 1 Co at 2.73 Å. Ga1 has 2 Co at 2.33 Å (180° apart) and 8 Ga (4 at 2.81 and 4 at 2.87 Å). Ga2 has 3 Co (1 at 2.35 and 2 at 2.46 Å) and 5 Ga (1 at 2.66, 2 at 2.81 and 2 at 2.87 Å).", "Formation energy: −0.187 eV per atom, from ferromagnetic fcc Co (space group Fm-3m, lower in r²SCAN than its usual form) and α-Ga (space group Cmce).", "Magnetism: no moments. No lower state came from starting with parallel or opposed spins.", "Band gap (r²SCAN): none, as the valence and conduction bands overlap, by at least 0.66 eV. The density of states at the Fermi level, averaged over about 0.1 eV, is 0.20 per eV per atom."]}, "run_times": {"this_calculation": ["r²SCAN single point, 6 runs (16 atoms): from 14 s (36 k-points, spin-polarised) to 26 s (360 k-points) on 4 vCPUs (AMD EPYC), summing to 2.1 min.", "r²SCAN single point, 5 runs (spin-polarised, light settings): from 13 s (16 atoms, 128 k-points) to 30 s (32 atoms, 4×4×4 k-mesh) on 16 vCPUs (AMD EPYC), summing to 1.8 min.", "r²SCAN relaxation (16 atoms, 150 k-points, 5 steps): 11 s on 16 vCPUs (AMD EPYC).", "r²SCAN single point with band energies, 2 runs (16 atoms, 192 k-points): 15 s (bands at 108 k-points) and 19 s (bands at 295 k-points) on 16 vCPUs (AMD EPYC).", "r²SCAN single point with band energies, 2 runs (16 atoms, 192 k-points): 16 s (bands at 12 k-points) and 19 s (bands at 29 k-points) on 4 vCPUs (AMD EPYC).", "Together these used 51 vCPU-minutes."]}}